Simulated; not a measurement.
{"material": "amorphous Sb₂₆Si₇Te₆₇", "family": "selector and phase-change alloys", "design": {"base": "Te", "second": "Si", "second_percent": 7, "third": "Sb", "third_percent": 26, "fourth": null, "fourth_percent": 0}, "nominal_atomic_percent": {"Sb": 26.0, "Si": 7.0, "Te": 67.0}, "method": "A learned potential (a NEP) cooled 6 melts of about 100 atoms (starting temperature 1200 K) at 0.7 K/ps, under 0.3 GPa, and another, PET-MAD, annealed them. r²SCAN+rVV10 then relaxed each glass's atoms and volume at 0 K. The melts were cooled under a load, which was chosen to bring six trial glasses near their measured densities. So fast a quench leaves more disorder than a real glass has, and the composition may really crystallise or unmix. The cells were relaxed in r²SCAN+rVV10 at one k-point, without spin, first by VASP and then more tightly by our DFT code, which moved a cell's atoms by up to 0.24 Å. The density, the neighbours, the spectrum and HSE06's levels are our DFT code's, of the cells as it left them. The moduli, the formation energy and any dielectric constant are VASP's, of the cells as VASP had left them. A cell counts as relaxed if no force is over 0.15 eV/Å. A learned potential proposes how the ions follow a strain or a field, and directions in which it slides are pinned. That can leave one cell's modulus a fifth too high. The moduli are Voigt's averages, an upper bound. Neighbours are counted within 0.4 Å of the sum of their covalent radii but not across four-membered rings, and their means are over the atoms. The mean bond length averages each kind of bond's median. The formation energy is from the elements' crystals and molecules, whose runs had their own cutoff and k-meshes, with no correction. The electrons' responses are plain r²SCAN's. The spectrum is our DFT code's, of independent electrons on a 2×2×2 mesh, with the empty bands raised by HSE06's shift. Tauc's line is fitted where α is 100,000 to 400,000 per cm. The index is at 1550 nm, from that spectrum alone. The index leaves out the defects' absorption, below the Tauc gap or under 0.25 eV in r²SCAN. From that cut up to the foot of the range of Tauc's fit, or to 0.2 eV above the cut if that is higher, ε₂ is capped by a curve of Tauc's form, (1 − cut/E)², which is scaled to meet the spectrum there, so that ε₂ falls to zero with no step. That shape is a choice. The index's standard error holds the cut and the cap still. A nearly gapless cell's index can be a fifth from the others'. The gap between a cell's HSE06 levels is left out where its gap at Γ in r²SCAN+rVV10 is under 0.25 eV, as such a cell may have a lower state with spin. In plain r²SCAN the gap of the one cell whose HSE06 gap is given is 0.68 eV at Γ, but 0.57 eV on the spectrum's mesh, so a gap at Γ can overstate a cell's band gap.", "check_against_measurements": {"summary": "Against measurements on chalcogenide films and glasses, this method's mean error, and its root-mean-square error in a change, were: density 3% low and 4% (32 cases, and 1 with no value); Young's modulus 14% low and 20% (32 cases); index 7% high and 11% (18 cases); dielectric constant κ 4% high and 24% (8 cases, and 2 with no value); Tauc gap 22% low and 29% (27 cases). Over amorphous materials of all sorts, they were 1% high and 2% for 50 bond lengths, and 1% high and 13% for 53 coordination numbers. Between like materials the Tauc gap did no better than predicting no change. There were too few cases to judge dielectric constant κ. No formation energy or thermal conductivity was compared. The check didn't have the cap on the spectrum, or our DFT code's relaxation, spectra and levels, so the errors with those are untested.", "properties": {"density": {"bar": "met", "least_change_taken_as_resolved": "10%"}, "Young's modulus": {"bar": "missed, with an error in a change of 20%, against a bar of 13% and 44% for predicting no change", "least_change_taken_as_resolved": "22%"}, "refractive index": {"bar": "missed, with an error in a change of 11%, against a bar of 3.5% and 22% for predicting no change", "least_change_taken_as_resolved": "13%"}, "mean bond length": {"bar": "missed, with an error in a change of 2.7% among films, against a bar of 2% and 22% for predicting no change", "least_change_taken_as_resolved": "4%"}, "mean coordination number": {"bar": "missed, with an error in a change of 13% (15% among films), against a bar of 10% and 69% for predicting no change", "least_change_taken_as_resolved": "17%"}}, "failed": {"Tauc gap, between like materials": "an error in a change of 29%, against a bar of 9% and 24% for predicting no change"}}, "caution": "Some of these results are doubtful; see the notes after them.", "density_g_per_cm3": {"mean": 5.585, "standard_error": 0.04, "cells": 5}, "youngs_modulus_gpa": null, "refractive_index": {"mean": 4.357, "standard_error": 0.084, "cells": 5}, "tauc_gap_ev": {"mean": 0.784, "standard_error": 0.03, "cells": 5}, "mean_coordination": {"mean": 2.604, "standard_error": 0.023, "cells": 5}, "mean_bond_length_angstrom": {"mean": 2.807, "standard_error": 0.011, "cells": 5}, "formation_energy_ev_per_atom": {"mean": 0.015, "standard_error": 0.003, "cells": 5}, "reuss_lower_bound_on_youngs_modulus_gpa": null, "neighbours": {"Sb": {"Sb": {"number": 0.108, "median_distance_angstrom": 2.921}, "Te": {"number": 3.223, "median_distance_angstrom": 2.888}}, "Si": {"Sb": {"number": 0.057, "median_distance_angstrom": 2.67}, "Si": {"number": 0.114, "median_distance_angstrom": 2.356}, "Te": {"number": 3.829, "median_distance_angstrom": 2.528}}, "Te": {"Sb": {"number": 1.251, "median_distance_angstrom": 2.888}, "Si": {"number": 0.4, "median_distance_angstrom": 2.528}, "Te": {"number": 0.519, "median_distance_angstrom": 2.846}}}, "spectrum": {"note": "Near and below the gap it includes the defect states that so fast a quench leaves. There one cell's transition can dominate, and so coarse a mesh can exaggerate it. Points that those lowest transitions dominate are left out.", "photon_energy_ev": [0.8, 1.3, 1.8, 2.3, 2.8, 3.3, 3.8], "epsilon_2": [3.067, 7.752, 15.253, 20.004, 19.71, 16.317, 12.879]}, "each_cells_hse06_gap_between_levels_at_gamma_ev": [null, null, 0.95, null, null], "hse06_shift_of_the_spectrum_ev": 0.269, "each_cells_refractive_index": [4.13, 4.415, 4.178, 4.545, 4.5], "notes_on_the_results": {"why_null": "Values of youngs_modulus_gpa and reuss_lower_bound_on_youngs_modulus_gpa that aren't known to be sound are left out.", "remarks": ["1 of the 6 melts ended with crystallites or stacked layers, and is left out.", "Cell 1 gave no response to a field. As VASP had left it, its gap in r²SCAN is under 0.25 eV, which is too narrow for a finite field.", "Cell 3 gave no response to a field. As VASP had left it, its gap in r²SCAN is under 0.25 eV, which is too narrow for a finite field.", "Cell 4 gave no response to a field. As VASP had left it, its electrons didn't converge along every axis, and its response is left out.", "HSE06's highest filled and lowest empty levels at Γ may be a defect's.", "HSE06's shift is how much further apart it puts the six levels on each side of the gap, on average, than r²SCAN does.", "Tauc's line is fitted to the cells' mean r²SCAN spectrum of independent electrons, raised by HSE06's shift, where α is 100,000 to 400,000 cm⁻¹.", "The cells that have a spectrum have a mean density of 5.585 g/cm³.", "These cells' mean spectrum absorbs at the index's wavelength (α is about 30,000 cm⁻¹, before any cap), so that figure is the real part.", "The index depends on the place and the shape of its cut. With a linear ramp from 0.2 eV below the cut to 0.2 eV above it, in place of the cap, it would be 4.424."]}, "run_times": ["melt and quench on a learned NEP in LAMMPS, and an anneal on PET-MAD-S 1.6, 6 runs (100 atoms): 786 to 1,069 s each on 4 vCPUs (AMD EPYC, Intel Xeon).", "r²SCAN+rVV10 relaxation in our DFT code, 5 runs (100 atoms): 63 to 241 s each on 8 vCPUs (AMD EPYC, Intel Xeon).", "r²SCAN optical spectrum and HSE06 levels in our DFT code, 5 runs (100 atoms): 135 to 190 s each on 16 vCPUs (AMD EPYC, Intel Xeon)."]}